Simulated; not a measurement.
{"material": "amorphous SiO₂/largely crystalline HfO₂ with an oxide layer of 50% Gd and 50% Zr", "family": "dipole layers between amorphous silica and largely crystalline hafnia", "design": {"dopant": "Gd", "codopant": "Zr", "share": 50}, "added_cations_1e14_per_cm2": {"Gd": 3.63, "Zr": 3.63}, "method": "Learned potentials made this structure. NEP89 quenched the two films, and PET-MAD relaxed them, and then, with every mass set to 25 u, melted the middle of the stack at 5000 K, held it at 3200 K for 4.5 ps, cooled it to 1400 K in 9 ps and then to 100 K, and relaxed it. r²SCAN in VASP at 420 eV (PAW, Γ point, dipole correction) then relaxed it for up to 12 steps, towards 0.12 eV/Å. Atoms tagged 0 stayed where the potentials put them, and those tagged 2 moved as one body. A threshold shift is the vacuum step of a blank, which is the same stack with a layer of HfO₂, less this stack's. The learned potential is poor for open 4f shells, so it melted Y in place of Gd, and only the DFT relaxation tells the two apart. There Gd is trivalent, with its 4f electrons held in the core, so their levels are left out of the gap. Our DFT code has no PAW file of Eu, Gd or Yb with 4f in the core, so VASP calculated these cells. The undoped ones are our DFT code's.", "check_against_measurements": "This method missed its check: for six elements, differences between mean shifts were 0.32 V off, where 0.25 was allowed and predicting no change gives 0.44. That supports a large change's direction, and not its size. The other quantities are unchecked. Measured with Gd alone, in other stacks: about −0.35 V from a cap of unknown dose, though +0.11 V without the gate's silicon overlayer (Caraveo-Frescas et al., Applied Physics Letters, 2012). No measured shift was compared for Zr.", "limits": "There is no silicon channel, gate metal or fixed charge, and the layer was put at the interface by hand. The potentials have no explicit long-range electrostatics. PET-MAD's energies favour large dipoles more than r²SCAN's do, so it probably exaggerates differences between layers. The slab's free faces can set its gap. The melt's height is fixed by an assumed volume for each oxide, which the added thickness mostly repeats.", "note": "This is one small glass. Its step scatters from glass to glass by 0.6 to 1.2 V, depending on the layer, so only the mean of many is a prediction. A state's shares are of its weight inside VASP's PAW spheres, and another division would give other shares.", "zero_of_the_shifts": "The blank only adds HfO₂ to HfO₂, which should shift nothing, yet its vacuum step lies 0.26 ± 0.05 V from that of the stack with no layer, for an unknown cause. So the zero of these shifts is unsure by about that much, and those from the blank were mostly more negative than the measured ones. This layer's mean shift is negative from the blank and positive from the stack with no layer, so the calculation doesn't show which way it moves a threshold.", "threshold_shift_of_all_cells_V": {"mean": -0.202, "standard_error": 0.063, "cells": 128, "mean_from_the_stack_with_no_layer": 0.063}, "r2SCAN": {"vacuum_step_hafnia_less_silica_eV": -1.472, "slab_gap_eV": 3.844, "highest_filled_state_shares": {"O": 0.94, "Si": 0.0, "Hf": 0.03, "Gd": 0.01, "Zr": 0.02}, "lowest_empty_state_shares": {"O": 0.15, "Si": 0.0, "Hf": 0.85, "Gd": 0.0, "Zr": 0.0}, "threshold_shift_V": 0.738, "largest_force_left_eV_per_angstrom": 0.114, "dopants": {"Gd": {"effective_coordination_number": 4.9, "oxygen_bond_angstrom": 2.288, "share_of_its_oxygens_on_Si": 0.42, "share_of_its_oxygens_on_Hf": 0.37}, "Zr": {"effective_coordination_number": 4.45, "oxygen_bond_angstrom": 2.035, "share_of_its_oxygens_on_Si": 0.28, "share_of_its_oxygens_on_Hf": 0.39}}, "Si_O_Si_bridges": 43, "oxygens_on_one_Si": 10, "O_O_bonds": 0}, "structure_from_the_learned_potentials": {"cell_angstrom": [10.5, 10.5, 29.0], "elements": "O O Si O O O O O O O Si O O O Si Si O O Si Si O O Si Si O O Si O Si Si O Si Si Si Si Si O Si Si O Si O Si O O O O O Si O O O O O O Si O O O O O O O Si O O Si O O O O O O Hf Hf Hf O O O Hf O O O O O Hf O O O Hf Hf Hf O O O Hf O O O O O Hf O O O O O O O Hf O O O O Hf O Hf O O Hf Hf O O O Hf O O O O O Hf O Hf Hf Hf Hf O Hf O O O Hf O Hf Gd O O Zr O O O Gd O Zr O Zr Zr O O O O Gd O O O Gd", "tags": "1010001011010010111101101000001110001111111110101111000010000010000101112211222121112211111212222121121221212212111112122111222222211112111222211111111111111111111111", "positions_angstrom": [[8.557, 8.952, 9.954], [10.096, 2.97, 6.012], [1.331, 9.515, 11.154], [10.276, 7.886, 8.136], [8.275, 9.634, 7.492], [0.673, 5.413, 7.254], [8.31, 4.72, 10.323], [6.567, 9.819, 5.347], [1.307, 6.398, 9.7], [1.37, 0.348, 12.057], [7.968, 6.648, 6.361], [6.404, 5.93, 12.927], [10.433, 0.871, 7.557], [6.603, 4.826, 8.353], [6.567, 7.156, 11.862], [10.237, 1.318, 6.002], [4.828, 5.531, 18.256], [1.131, 2.715, 12.639], [0.668, 4.239, 12.258], [2.38, 5.555, 10.584], [8.426, 7.992, 5.505], [3.272, 2.005, 11.072], [6.154, 4.261, 12.782], [3.906, 7.888, 7.911], [3.722, 6.421, 10.827], [9.047, 0.356, 5.378], [1.273, 0.52, 8.388], [5.052, 3.951, 6.532], [8.095, 9.594, 5.879], [8.754, 8.41, 8.444], [5.946, 4.107, 11.131], [4.012, 8.002, 10.892], [3.095, 2.668, 9.601], [2.573, 0.771, 5.848], [4.541, 2.48, 6.982], [5.128, 10.182, 6.012], [3.238, 1.513, 13.625], [2.656, 8.674, 15.858], [8.951, 8.994, 11.529], [8.0, 7.849, 12.232], [6.775, 4.995, 9.98], [5.312, 8.207, 11.866], [2.329, 1.631, 12.344], [2.867, 4.25, 9.767], [2.709, 8.753, 11.472], [2.347, 10.496, 7.284], [4.96, 3.92, 13.835], [4.578, 6.407, 7.762], [9.421, 3.581, 10.024], [9.747, 6.724, 15.11], [6.536, 6.559, 10.359], [9.105, 2.225, 10.804], [7.896, 7.128, 7.93], [5.435, 1.147, 6.694], [3.135, 2.264, 6.186], [9.962, 4.317, 6.974], [8.85, 10.25, 12.544], [4.354, 2.448, 8.589], [2.32, 7.533, 7.672], [6.473, 6.124, 6.004], [8.878, 5.3, 6.251], [1.109, 0.936, 5.167], [4.205, 8.525, 9.373], [0.96, 6.769, 8.148], [9.624, 3.639, 8.421], [4.681, 8.892, 6.898], [5.628, 5.337, 7.155], [1.786, 1.941, 8.982], [3.78, 10.468, 5.088], [0.055, 8.605, 11.625], [9.957, 4.415, 13.271], [1.133, 9.948, 9.594], [5.804, 5.71, 21.901], [7.058, 2.208, 23.482], [8.649, 3.96, 18.34], [6.115, 2.174, 19.803], [8.527, 5.712, 22.088], [5.804, 2.209, 21.9], [5.766, 0.459, 23.857], [3.587, 7.272, 18.282], [5.765, 7.465, 23.857], [1.951, 0.333, 19.667], [7.637, 2.145, 18.256], [1.222, 9.062, 15.285], [0.512, 3.961, 23.849], [9.643, 7.461, 22.375], [4.033, 9.116, 15.134], [9.921, 7.453, 20.272], [4.696, 3.959, 20.272], [3.447, 0.588, 18.26], [8.69, 0.41, 18.649], [7.061, 9.207, 23.482], [7.254, 0.438, 20.105], [3.279, 2.211, 22.097], [5.807, 9.206, 21.899], [9.641, 3.96, 22.374], [0.512, 0.46, 23.85], [10.183, 1.864, 18.01], [8.528, 9.21, 22.089], [7.554, 9.213, 18.23], [10.047, 9.199, 18.273], [4.391, 7.463, 22.387], [2.736, 6.994, 16.057], [8.208, 7.459, 23.905], [2.953, 3.961, 23.909], [4.654, 7.575, 20.042], [5.765, 3.963, 23.858], [1.974, 3.966, 20.089], [8.206, 3.961, 23.901], [1.804, 9.209, 23.482], [9.937, 3.885, 19.985], [0.511, 7.46, 23.85], [4.009, 3.848, 16.445], [9.196, 4.144, 16.372], [6.154, 5.687, 19.784], [4.732, 2.204, 18.36], [0.845, 2.229, 19.754], [0.555, 5.705, 21.893], [7.664, 9.197, 15.45], [1.805, 5.708, 23.481], [7.06, 5.711, 23.482], [2.281, 5.582, 18.163], [4.645, 0.427, 20.282], [7.644, 5.749, 18.302], [9.642, 0.461, 22.376], [3.276, 9.213, 22.096], [2.952, 0.461, 23.912], [3.277, 5.712, 22.095], [0.551, 2.208, 21.895], [8.208, 0.459, 23.904], [4.393, 0.461, 22.388], [9.94, 0.494, 20.252], [8.667, 7.493, 18.662], [0.824, 9.171, 19.807], [6.033, 9.288, 19.759], [4.393, 3.963, 22.385], [2.149, 2.377, 18.21], [3.528, 3.9, 18.55], [7.204, 7.496, 20.065], [0.554, 9.206, 21.894], [8.525, 2.21, 22.088], [1.806, 2.21, 23.481], [2.951, 7.461, 23.91], [0.919, 5.707, 19.773], [9.174, 1.975, 12.948], [1.897, 5.285, 12.143], [2.71, 9.084, 17.548], [4.279, 2.239, 15.164], [7.509, 3.536, 13.353], [1.965, 7.528, 19.74], [10.106, 1.048, 14.9], [4.862, 5.729, 15.738], [2.838, 1.064, 16.297], [5.838, 9.465, 16.119], [5.163, 7.658, 17.028], [0.909, 1.893, 16.219], [8.531, 5.142, 14.77], [5.166, 10.03, 18.037], [10.181, 5.943, 18.183], [0.272, 4.187, 10.69], [5.656, 0.973, 15.598], [0.848, 5.677, 16.258], [1.308, 3.645, 15.661], [7.195, 3.94, 19.934], [6.892, 5.654, 15.57], [9.634, 9.213, 14.644]]}, "structure_after_r2SCAN": {"cell_angstrom": [10.5, 10.5, 29.0], "elements": "O O Si O O O O O O O Si O O O Si Si O O Si Si O O Si Si O O Si O Si Si O Si Si Si Si Si O Si Si O Si O Si O O O O O Si O O O O O O Si O O O O O O O Si O O Si O O O O O O Hf Hf Hf O O O Hf O O O O O Hf O O O Hf Hf Hf O O O Hf O O O O O Hf O O O O O O O Hf O O O O Hf O Hf O O Hf Hf O O O Hf O O O O O Hf O Hf Hf Hf Hf O Hf O O O Hf O Hf Gd O O Zr O O O Gd O Zr O Zr Zr O O O O Gd O O O Gd", "tags": "1010001011010010111101101000001110001111111110101111000010000010000101112211222121112211111212222121121221212212111112122111222222211112111222211111111111111111111111", "positions_angstrom": [[8.531, 8.972, 9.93], [10.096, 2.97, 6.012], [1.303, 9.521, 11.155], [10.276, 7.886, 8.136], [8.275, 9.634, 7.492], [0.673, 5.413, 7.254], [8.324, 4.784, 10.313], [6.567, 9.819, 5.347], [1.304, 6.407, 9.705], [1.358, 0.345, 12.058], [7.968, 6.648, 6.361], [6.368, 5.998, 12.905], [10.433, 0.871, 7.557], [6.603, 4.826, 8.353], [6.547, 7.222, 11.82], [10.237, 1.318, 6.002], [4.756, 5.752, 17.965], [1.09, 2.712, 12.595], [0.652, 4.24, 12.237], [2.381, 5.555, 10.577], [8.426, 7.992, 5.505], [3.245, 1.99, 11.028], [6.089, 4.322, 12.678], [3.906, 7.888, 7.911], [3.722, 6.427, 10.828], [9.047, 0.356, 5.378], [1.273, 0.52, 8.388], [5.052, 3.951, 6.532], [8.095, 9.594, 5.879], [8.754, 8.41, 8.444], [5.909, 4.18, 11.045], [3.98, 8.016, 10.88], [3.082, 2.674, 9.574], [2.573, 0.771, 5.848], [4.541, 2.48, 6.982], [5.128, 10.182, 6.012], [3.25, 1.572, 13.549], [2.618, 8.886, 15.593], [8.915, 9.03, 11.488], [7.984, 7.879, 12.202], [6.794, 5.054, 9.947], [5.288, 8.255, 11.836], [2.301, 1.644, 12.304], [2.862, 4.256, 9.752], [2.661, 8.724, 11.465], [2.347, 10.496, 7.284], [4.848, 4.0, 13.644], [4.578, 6.407, 7.762], [9.403, 3.605, 10.01], [9.627, 6.897, 14.887], [6.546, 6.617, 10.326], [9.04, 2.252, 10.756], [7.896, 7.128, 7.93], [5.435, 1.147, 6.694], [3.135, 2.264, 6.186], [9.962, 4.317, 6.974], [8.772, 10.31, 12.447], [4.354, 2.448, 8.589], [2.32, 7.533, 7.672], [6.473, 6.124, 6.004], [8.878, 5.3, 6.251], [1.109, 0.936, 5.167], [4.191, 8.539, 9.368], [0.96, 6.769, 8.148], [9.624, 3.639, 8.421], [4.681, 8.892, 6.898], [5.628, 5.337, 7.155], [1.772, 1.958, 8.949], [3.78, 10.468, 5.088], [0.01, 8.635, 11.63], [9.923, 4.48, 13.212], [1.127, 9.95, 9.593], [5.757, 5.96, 21.541], [7.012, 2.458, 23.123], [8.589, 4.222, 18.039], [6.07, 2.441, 19.454], [8.48, 5.962, 21.728], [5.758, 2.458, 21.54], [5.72, 0.709, 23.497], [3.525, 7.476, 17.981], [5.718, 7.715, 23.497], [1.878, 0.556, 19.39], [7.593, 2.412, 17.938], [1.196, 9.285, 15.02], [0.465, 4.21, 23.489], [9.596, 7.71, 22.016], [3.986, 9.31, 14.842], [9.866, 7.726, 19.923], [4.649, 4.17, 19.938], [3.419, 0.786, 18.048], [8.632, 0.676, 18.312], [7.014, 9.457, 23.123], [7.191, 0.697, 19.748], [3.232, 2.461, 21.737], [5.76, 9.455, 21.539], [9.595, 4.21, 22.015], [0.466, 0.71, 23.49], [10.139, 2.102, 17.733], [8.482, 9.459, 21.729], [7.513, 9.48, 17.889], [10.003, 9.449, 17.904], [4.344, 7.713, 22.027], [2.678, 7.212, 15.79], [8.162, 7.708, 23.546], [2.907, 4.21, 23.549], [4.615, 7.802, 19.725], [5.719, 4.212, 23.498], [1.905, 4.199, 19.768], [8.159, 4.21, 23.541], [1.757, 9.459, 23.122], [9.878, 4.139, 19.658], [0.465, 7.71, 23.49], [3.869, 4.095, 16.18], [9.261, 4.352, 16.122], [6.108, 5.959, 19.44], [4.695, 2.426, 18.005], [0.789, 2.458, 19.44], [0.508, 5.954, 21.533], [7.512, 9.146, 15.134], [1.758, 5.958, 23.121], [7.014, 5.96, 23.122], [2.227, 5.794, 17.866], [4.59, 0.693, 19.948], [7.616, 6.017, 18.012], [9.595, 0.711, 22.017], [3.23, 9.463, 21.737], [2.906, 0.711, 23.552], [3.23, 5.962, 21.735], [0.505, 2.458, 21.535], [8.161, 0.709, 23.544], [4.346, 0.711, 22.028], [9.871, 0.718, 19.912], [8.627, 7.753, 18.321], [0.765, 9.395, 19.452], [6.011, 9.529, 19.428], [4.346, 4.213, 22.026], [2.117, 2.571, 17.94], [3.462, 4.118, 18.245], [7.162, 7.766, 19.711], [0.507, 9.455, 21.535], [8.478, 2.459, 21.728], [1.759, 2.46, 23.121], [2.904, 7.71, 23.55], [0.867, 5.944, 19.44], [9.053, 2.023, 12.918], [1.892, 5.28, 12.133], [2.659, 9.29, 17.282], [4.267, 2.395, 15.042], [7.442, 3.625, 13.249], [1.907, 7.756, 19.417], [9.976, 1.117, 14.831], [4.805, 5.913, 15.422], [2.845, 1.204, 16.103], [5.768, 9.642, 15.835], [5.115, 7.842, 16.732], [0.901, 1.992, 15.997], [8.426, 5.279, 14.57], [5.086, 10.192, 17.763], [10.138, 6.202, 17.865], [0.266, 4.186, 10.669], [5.723, 1.173, 15.38], [0.817, 5.794, 15.924], [1.28, 3.713, 15.349], [7.131, 4.202, 19.596], [6.8, 5.406, 15.54], [9.57, 9.264, 14.484]]}, "run_times": ["melt and quench of 2 cells with the learned potential PET-MAD, 64 runs (166 atoms): 2,068 to 4,930 s each on 4 vCPUs (AMD EPYC, Intel Xeon).", "r²SCAN relaxation in VASP, 128 runs (166 atoms): 1,004 to 11,550 s each on 16 vCPUs (AMD EPYC, Intel Xeon).", "HSE06 single point in VASP, 4 runs (166 atoms): 1,607 to 2,056 s each on 16 vCPUs (AMD EPYC, Intel Xeon)."]}